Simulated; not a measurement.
{"formula": "CaYPd2Si4", "space_group": "Amm2", "property": "plasma frequency and Fermi velocity", "method": {"name": "r²SCAN", "program": "The DFT code and BoltzTraP2 26.3.1", "known_error": "In our tests on 28 metals, its plasma frequencies missed the measured ones by 13% in the median and were mostly too high, most of all in the magnets Fe and FeSn, at 1.7 and 2.6 times the measured."}, "notes": ["BoltzTraP2 interpolated the bands from 643 irreducible k-points. The sums over the Fermi surface are at 300 K, without spin–orbit coupling. The plasma frequency is Drude's, unscreened. All electrons are taken to have one mean free path λ, which isn't calculated. Correlations that make electrons heavier are left out."], "values": {"plasma_frequency_eV": 4.99, "rms_fermi_velocity_1e5_m_per_s": 7.38, "resistivity_times_mean_free_path_1e-16_ohm_m2": 15.0, "lowest_plasma_frequency_eV": 3.68, "highest_plasma_frequency_eV": 5.91, "resistivity_times_mean_free_path_along_best_axis_1e-16_ohm_m2": 10.4, "resistivity_times_mean_free_path_along_worst_axis_1e-16_ohm_m2": 26.3}, "structure": {"cell": {"a": 4.005, "b": 4.114, "c": 17.668}, "sites": [["Ca", "2a", 0, 0, 0], ["Y", "2b", 0.5, 0, 0.2041], ["Pd", "2a", 0, 0, 0.7739], ["Pd", "2b", 0.5, 0, 0.4284], ["Si", "2a", 0, 0, 0.3503], ["Si", "2a", 0, 0, 0.6395], ["Si", "2b", 0.5, 0, 0.5666], ["Si", "2b", 0.5, 0, 0.8522]], "relaxed_in": "r²SCAN", "starting_structure": "a calculated one from the Open Quantum Materials Database"}, "ground_state": {"method": "r²SCAN", "program": "dft", "energy_above_hull_meV_per_atom": 51, "magnetic_order": "none"}, "notes_on_the_results": {"notes": ["The plasma frequency is 5.91 eV along a, 5.12 along b and 3.68 along c, with a root mean square of 4.99. On their own k-mesh, these sums have 0.32 states per eV and atom at the Fermi level.", "The resistivity times λ is 10.4 × 10⁻¹⁶ Ω m² along a, 15.0 along b and 26.3 along c, with a harmonic mean of 15.0."]}, "run_times": {"this_property": ["r²SCAN single point with band energies (8 atoms, 320 k-points, bands at 102 k-points): 24 s on 4 vCPUs (AMD EPYC).", "r²SCAN single point with band energies, 4 runs (8 atoms, 320 k-points): from 11 s (bands at 258 k-points) to 16 s (bands at 643 k-points) on 16 vCPUs (AMD EPYC), summing to 52 s.", "BoltzTraP2, band interpolation and Boltzmann transport, 3 runs (8 atoms, 4 bands): from 5 s (258 irreducible k-points) to 6 s (643 irreducible k-points) on 4 vCPUs (AMD EPYC), summing to 17 s.", "Together these used 17 vCPU-minutes."]}}